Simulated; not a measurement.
{"formula": "K2ThF6", "space_group": "Immm", "property": "refractive index and optical absorption", "method": {"name": "r²SCAN by independent particles, moved to HSE06's gap, without excitons, local fields, phonons or spin–orbit coupling", "program": "dft", "known_error": "In our tests on 54 crystals with direct gaps over 1.2 eV, it missed the refractive index measured below the gap by 3% on average, while Abbe numbers were about a quarter too high, and absorption near the edge was often only half the measured."}, "notes": ["The onsets rest on HSE06's gap, which is too narrow in such halides, and leave out excitons, which lower a real edge and so take back part of that error. In our tests on five, that gap lay from 1.5 eV under the measured edge of absorption to 0.3 above it.", "Coordinates of k are in the reciprocal axes of the conventional cell.", "The remaining notes are on the crystal's structure and ground state.", "The gap of a halide in r²SCAN is typically 25 to 35% too narrow, by our tests.", "With spin–orbit coupling a gap in r²SCAN is usually too narrow, so it needn't be nearer the real one than the gap without."], "caution": "Some of these results are doubtful; see the notes after them.", "structure": {"cell": {"a": 4.157, "b": 6.093, "c": 12.508}, "sites": [["K", "4i", 0, 0, 0.3298], ["Th", "2a", 0, 0, 0], ["F", "4h", 0, 0.2934, 0.5], ["F", "8l", 0, 0.2275, 0.1435]], "relaxed_in": "r²SCAN", "starting_structure": "a calculated one from the Alexandria database"}, "values": {"refractive_index_at_long_wavelengths": 1.45, "electronic_permittivity": 2.11, "refractive_index_at_589_nm": 1.46, "refractive_index_at_589_nm_by_polarisation": {"along a": 1.45, "along b": 1.46, "along c": 1.47}, "birefringence_at_long_wavelengths": 0.017, "birefringence_at_589_nm": 0.018, "abbe_number": 95, "onset_of_direct_absorption_at_1_per_μm_eV": 9.42, "onset_above_band_gap_eV": 0.4, "onset_of_direct_absorption_at_10_per_μm_eV": 9.65, "direct_absorption_at_589_nm_per_μm": 0, "efficiency_of_an_ideal_solar_cell_0.5_μm_thick_by_direct_absorption_percent": 0.0}, "measured": ["Measured on K2ThF6 (phase not stated): refractive index 1.463 (at 589 nm, least principal value).", "Measured on K2ThF6 (phase not stated): refractive index 1.488 (at 589 nm, middle principal value)."], "ground_state": {"method": "r²SCAN", "program": "dft", "energy_above_hull_meV_per_atom": 19, "magnetic_order": "none"}, "notes_on_the_results": {"notes": ["Every transition is moved up by 1.58 eV, which makes the least direct gap 9.05 eV, as in HSE06. The band gap in HSE06 is 9.01 eV, and without phonons nothing is absorbed between the two.", "The transition across r²SCAN's least direct gap, at the zone-boundary point k = (0.5, 0.5, 0), is forbidden or nearly so: its Kane energy 2|p|²/m is under 0.01 eV. The first transition at that point whose mean Kane energy is 1 eV or more lies 2.40 eV higher.", "Direct absorption that is under 1 per μm, but can still matter in a thick piece, begins at the least direct gap of 9.05 eV.", "Some polarisation reaches 1 per μm at 9.32 eV, and at 9.50 eV all of them do, a spread of 0.18 eV. By axis, it is first reached at 9.50 eV along a, 9.38 eV along b and 9.32 eV along c. In between, the strongest absorption falls back to 0.86 per μm, at 9.36 eV.", "Up to 16 eV, the mean ε₂, smoothed by 0.1 eV, has 5 peaks, of which the lowest in energy and the most prominent are 1.7 at 9.9 eV, 2.0 at 11.5 eV, 2.2 at 12.5 eV and 2.1 at 14.3 eV.", "Spin–orbit coupling, which is left out, narrows the least direct gap by 0.15 eV, and may move the onsets by as much.", "The remaining notes are on the crystal's structure and ground state.", "The crystal lies 19 meV per atom above another structure of this formula, one from the Materials Project in space group P-62m."]}, "run_times": {"this_property": ["HSE06 single point with band energies (9 atoms, 45 k-points, bands at 7 k-points): 20 s on 16 vCPUs (Intel Xeon).", "r²SCAN single point with independent-particle optics (9 atoms, 120 k-points, 60-point k-mesh for the optics, 85 bands, k·p interpolation between the k-points): 60 s on 4 vCPUs (Intel Xeon).", "r²SCAN single point with independent-particle optics (9 atoms, 120 k-points, 1 k-point for the optics, 36 empty bands): 15 s on 4 vCPUs (Intel Xeon).", "Together these used 10 vCPU-minutes."]}}